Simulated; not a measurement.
{"formula": "SrCaSn2", "space_group": "P4/mmm", "property": "orbital make-up of the electronic states", "method": {"name": "r²SCAN, with Löwdin's projections of the states", "program": "our DFT code", "known_error": "In our tests on 61 crystals, our DFT code and VASP agreed within 0.05 eV on a centre and 1 point on a share nine times in ten, but another choice of orbitals often changes a share by 10 to 60% of itself, and typically moves a centre by 0.1 eV, or by 0.3 for an early metal's d and 0.7 for a metal's p."}, "notes": ["Our DFT code projects the states on free atoms' orbitals, made orthogonal by Löwdin's method, and our own script averages over energy, so counts and shares are approximate.", "A shell's centre is the mean energy of the middle 80% of its filled states, over all its element's atoms, and its marks are the means around their 10% and 90% points. Its count includes its share of the bonds, so a formally empty shell has one too.", "Energies are from the Fermi level, and states are counted down to −17 eV. A shell may have gaps between its marks, so its centre is a mean and needn't be a level. Weight in a distant band can pull a mark far out, and the centre too.", "Densities of states are of both spins, and are converged to about 5%, except beside narrow peaks and in dips. Those at the Fermi level are averaged over about 0.1 eV, so beside a steep edge they take in its tail.", "The rest of the states lies in shells that aren't named, such as most elements' outer s, or in no orbital, as between the atoms. Most metals' empty p shells aren't projected on, so their neighbours' counts and shares take in part of that weight.", "The empty d shells of Sr and Ca are projected on for the shares, and not for the counts.", "The d shells of Sr and Ca are wide enough to take in part of the neighbours' states, so their weight at the Fermi level can be too high.", "These states are calculated without spin–orbit coupling, which would split Sn 5p."], "structure": {"cell": {"a": 5.056, "c": 4.682}, "sites": [["Sr", "1a", 0, 0, 0], ["Ca", "1c", 0.5, 0.5, 0], ["Sn", "2e", 0, 0.5, 0.5]], "relaxed_in": "r²SCAN", "starting_structure": "a calculated one from the Alexandria database"}, "values": {"filled_shells": {"Sn 5s": {"electrons_per_atom": 1.7, "centre_eV": -7.09, "lower_mark_eV": -8.3, "upper_mark_eV": -4.1}, "Sn 5p": {"electrons_per_atom": 3.5, "centre_eV": -1.88, "lower_mark_eV": -4.0, "upper_mark_eV": -0.7}}, "states_at_the_fermi_level_per_eV_per_atom": 0.28, "mean_states_per_eV_per_atom_in_ranges_from_the_fermi_level": {"−1.5 to 0 eV": 0.5, "−0.3 to 0 eV": 0.24, "0 to 0.3 eV": 0.4, "0 to 1.5 eV": 0.46}, "shares_at_the_fermi_level_percent": {"Sn 5p": 60, "Sr 4d": 15, "Ca 3d": 14, "Sn 5s": 6, "the rest": 5}, "states_at_the_fermi_level_per_eV_per_atom_of_its_element": {"Sr 4d": 0.16, "Ca 3d": 0.16, "Sn 5s": 0.035, "Sn 5p": 0.34}}, "ground_state": {"method": "r²SCAN", "program": "our DFT code", "energy_above_hull_meV_per_atom": 112, "magnetic_order": "none"}, "notes_on_the_results": {"notes": ["Within 1.5 eV of the Fermi level the density of states, per eV and atom and averaged over about 0.1 eV, is highest (0.74) at −0.95 eV. Within 1.5 eV of the Fermi level it is lowest (0.23) at −0.25 eV.", "The remaining notes are on the crystal's structure and ground state.", "Another structure of this formula, one from Alexandria in space group Pmc2_1, lies 81 meV per atom below the crystal."]}, "run_times": {"this_property": ["Our DFT code, r²SCAN single point with density of states, 2 runs (4 atoms, 392 k-points, 2,366-point k-mesh for the density of states): 28 to 31 s each on 4 vCPUs (Intel Xeon).", "Of these, the runs added for the analysis of the shells (methods run: r²SCAN) used 2.1 vCPU-minutes.", "Of these, the runs added for the analysis of the Fermi level (methods run: r²SCAN) used 1.9 vCPU-minutes.", "A calculation may also rest on runs that weren't added for it."]}}